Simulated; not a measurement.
{"formula": "C12H9ClFNO3", "space_group": "P-1", "property": "effective masses", "method": {"name": "r²SCAN+rVV10 without spin–orbit coupling or phonons, as the bare bands' conductivity masses, averaged over each edge's carriers at 300 K", "program": "The DFT code and BoltzTraP2 26.3.1"}, "notes": ["A carrier's mass is the harmonic mean over directions.", "The distance to the next band is the least at one k-point, among the states within 0.1 eV of the edge.", "A density-of-states mass gives the effective density of states at 300 K, and can lie under the conductivity mass where a band isn't parabolic.", "Values are capped at 50 mₑ. A heavier mass is only rough, and the interpolation's noise can make it far too light.", "Coordinates of k are in the reciprocal axes of the conventional cell.", "The remaining notes are on the crystal's structure and ground state.", "In a crystal of molecules, the gap in r²SCAN+rVV10 was typically 35 to 45% narrower than by G₀W₀ in our tests."], "caution": "Some of these results are doubtful; see the notes after them.", "values": {"electron_mass_mₑ": 2.9, "electron_masses_by_direction_mₑ": {"at 9° from a": 1.6, "at 19° from [10−1]": 2.5, "normal to the ac plane": "over 50"}, "electron_density_of_states_mass_mₑ": 3.5, "effective_density_of_conduction_states_at_300_K_per_cm3": 1.6e+20, "conduction_bottom_at": "zone-boundary point k = (0, 0.5, 0)", "distance_to_the_next_conduction_band_eV": 0.41, "hole_mass_mₑ": 15, "hole_masses_by_direction_mₑ": {"along a": 5.3, "at 4° from the normal to the ac plane": "over 50", "at 13° from c": "over 50"}, "hole_density_of_states_mass_mₑ": 13, "effective_density_of_valence_states_at_300_K_per_cm3": 1.2e+21, "valence_top_at": "zone-boundary point k = (0.5, 0, 0)", "distance_to_the_next_valence_band_eV": 0.16}, "structure": {"cell": {"a": 6.921, "b": 8.728, "c": 9.313, "alpha": 70.31, "beta": 77.01, "gamma": 82.69}, "sites": [["C", "2i", 0.1298, 0.1492, 0.315], ["C", "2i", 0.1572, 0.2082, 0.0369], ["C", "2i", 0.1743, 0.2303, 0.7636], ["C", "2i", 0.1956, 0.3019, 0.8823], ["C", "2i", 0.2168, 0.4211, 0.1223], ["C", "2i", 0.2457, 0.4676, 0.8394], ["C", "2i", 0.226, 0.4795, 0.2432], ["C", "2i", 0.2556, 0.5248, 0.9669], ["C", "2i", 0.2783, 0.6372, 0.2081], ["C", "2i", 0.3046, 0.6853, 0.9343], ["C", "2i", 0.3189, 0.0886, 0.3792], ["C", "2i", 0.3186, 0.7391, 0.0535], ["H", "2i", 0.025, 0.2125, 0.3858], ["H", "2i", 0.0553, 0.0482, 0.3112], ["H", "2i", 0.1123, 0.0846, 0.0701], ["H", "2i", 0.1953, 0.4047, 0.3638], ["H", "2i", 0.2468, 0.4382, 0.6215], ["H", "2i", 0.2811, 0.0011, 0.4956], ["H", "2i", 0.3317, 0.7653, 0.8152], ["H", "2i", 0.3921, 0.1865, 0.3903], ["H", "2i", 0.4227, 0.0276, 0.306], ["O", "2i", 0.1256, 0.0916, 0.7942], ["O", "2i", 0.2101, 0.3302, 0.618], ["O", "2i", 0.2783, 0.5607, 0.7009], ["N", "2i", 0.1679, 0.2619, 0.1534], ["Cl", "2i", 0.2979, 0.7094, 0.3534], ["F", "2i", 0.3736, 0.8894, 0.0239]], "relaxed_in": "r²SCAN+rVV10", "starting_structure": "a measured one from the Crystallography Open Database"}, "ground_state": {"method": "r²SCAN+rVV10", "program": "dft", "energy_above_hull_meV_per_atom": 247, "magnetic_order": "none"}, "notes_on_the_results": {"notes": ["Electrons, whose edge lies at the zone-boundary point k = (0, 0.5, 0): 1.56 mₑ at 9° from a, 2.55 at 19° from [10−1] and 59 normal to the ac plane, with a harmonic mean of 2.86. Their density-of-states mass, with all bands and valleys, is 3.48 mₑ. At the edge's own wavevector, the next band lies 0.56 eV higher. Among the states within 0.1 eV of the edge, that vertical distance falls to about 0.41 eV.", "Holes, whose edge lies at the zone-boundary point k = (0.5, 0, 0): 5.33 mₑ along a, 130 at 4° from the normal to the ac plane and 220 at 13° from c, with a harmonic mean of 15.0. Their density-of-states mass, with all bands and valleys, is 13.1 mₑ. At the edge's own wavevector, the next band lies 0.33 eV lower. Among the states within 0.1 eV of the edge, that vertical distance falls to about 0.16 eV.", "The remaining notes are on the crystal's structure and ground state.", "Its volume ends 8% smaller than in the measured structure from which it began. The calculation leaves out thermal and zero-point expansion."], "on_the_method": {"known_error": "We have no test on crystals of molecules or on bands as narrow as its holes', whose masses depend strongly on the functional, and whose real carriers often hop as small polarons."}}, "run_times": {"this_property": ["r²SCAN+rVV10 single point with band energies, 4 runs (54 atoms, 24 k-points): from 15 s (bands at 58 k-points) to 45 s (bands at 320 k-points) on 16 vCPUs (AMD EPYC), summing to 2.1 min.", "BoltzTraP2, band interpolation and Boltzmann transport (54 atoms, 4 bands, 274 irreducible k-points): 2 s on 4 vCPUs (AMD EPYC).", "Together these used 34 vCPU-minutes."]}}